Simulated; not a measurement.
{"formula": "Ca4Sb2Te", "space_group": "I-42d", "property": "lattice thermal conductivity", "of": {"temperature_K": 300}, "method": {"name": "the phonons' Boltzmann equation with three-phonon, four-phonon and isotope scattering, and wave-like tunnelling between branches, on forces from r²SCAN+rVV10", "program": "The DFT code, phono3py 4.13 and FourPhonon 1.3, with our own scripts for the force constants", "known_error": "In our test of r²SCAN near 300 K on 44 crystals that are bonded in three dimensions, it lay typically 13% above single crystals' measured values and 50% above polycrystals', and one in ten was off by a factor of 2."}, "notes": ["The crystal is taken as perfectly ordered, and any mixing of its elements on one kind of site, as in a solid solution, would usually lower the conductivity, and greatly if their masses differ widely.", "The conductivity is a mean over directions, for the perfect lattice as it is at 0 K, whether or not that survives to this temperature.", "The force constants were fitted to the forces in 100 randomly displaced supercells, with Born charges found by perturbation theory with r²SCAN.", "The strongest bonds set the cubic forces' share, which says little of a loosely held atom.", "The carriers' medians are weighted by the heat that each mode carries, and that of the free path needn't be the product of the other two. These medians follow whichever modes still carry the heat, so more scattering can raise them.", "Branches are counted from the lowest at each wavevector.", "The phonons' mesh has 686 wavevectors, and a listed mode's share of the heat is that of all its equivalent wavevectors together. The modes nearest Γ also stand for the longer waves that the mesh misses, so their shares, and those of the lowest frequencies, depend on the mesh.", "Tunnelling between branches is in the conductivity, and is left out of the shares of the heat and of the medians.", "Wavevectors q are in the reciprocal axes of the conventional cell.", "The values leave out spin–orbit coupling.", "The remaining notes are on the crystal's structure and ground state.", "The gap in r²SCAN+rVV10 is typically 20 to 30% too narrow, by our tests.", "With spin–orbit coupling a gap in r²SCAN+rVV10 is usually too narrow, so it needn't be nearer the real one than the gap without."], "values": {"conductivity_W_per_m_K": 1.8, "conductivity_by_axis_W_per_m_K": {"a": 1.7, "b": 1.7, "c": 1.9}, "isotopically_pure_conductivity_W_per_m_K": 1.8, "conductivity_in_100_nm_grains_W_per_m_K": 1.4, "conductivity_by_axis_within_one_100_nm_grain_W_per_m_K": {"a": 1.3, "b": 1.3, "c": 1.5}, "frequency_below_which_heat_is_carried_in_100_nm_grains_cm-1": {"50%": 48, "90%": 138}, "percent_of_heat_by_the_lowest_three_branches_in_100_nm_grains": 70, "lattice_thermal_diffusivity_mm2_per_s": 1.3, "isochoric_heat_capacity_MJ_per_m3_K": 1.33, "heat_carriers": {"median_free_path_nm": 22, "median_speed_km_per_s": 2.3, "median_lifetime_ps": 8.0, "percent_of_heat_capacity_that_carries_half_the_heat": 1.1}, "frequency_below_which_heat_is_carried_cm-1": {"50%": 43, "90%": 99}, "percent_of_heat_by_frequency_cm-1": {"0 to 20": 15, "20 to 40": 31, "40 to 60": 27, "60 to 80": 9, "80 to 100": 7, "100 to 120": 1, "120 to 140": 1, "140 to 160": 3, "over 160": 4}, "percent_of_heat_by_branch": {"1": 28, "2": 24, "3": 26, "4": 2, "5": 1, "6": 1, "7 to 42": 18}, "modes_that_carry_the_most_heat": [{"branch": 3, "at": "q = (1/7, 0, 1/7)", "equivalent_wavevectors": 8, "frequency_cm-1": 30, "speed_km_per_s": 4.1, "lifetime_ps": 19, "percent_of_heat": 3.6}, {"branch": 3, "at": "q = (1/7, 0, 0)", "equivalent_wavevectors": 4, "frequency_cm-1": 23, "speed_km_per_s": 4.5, "lifetime_ps": 23, "percent_of_heat": 3.2}, {"branch": 2, "at": "q = (1/7, 0, 0)", "equivalent_wavevectors": 4, "frequency_cm-1": 12, "speed_km_per_s": 2.3, "lifetime_ps": 84, "percent_of_heat": 3.1}, {"branch": 1, "at": "q = (1/7, 0, 0)", "equivalent_wavevectors": 4, "frequency_cm-1": 12, "speed_km_per_s": 2.3, "lifetime_ps": 78, "percent_of_heat": 2.9}, {"branch": 3, "at": "q = (1/7, 1/7, 1/7)", "equivalent_wavevectors": 8, "frequency_cm-1": 36, "speed_km_per_s": 3.9, "lifetime_ps": 17, "percent_of_heat": 2.8}, {"branch": 1, "at": "q = (1/7, 0, 1/7)", "equivalent_wavevectors": 8, "frequency_cm-1": 17, "speed_km_per_s": 2.3, "lifetime_ps": 42, "percent_of_heat": 2.6}, {"branch": 3, "at": "q = (2/7, 1/7, 1/7)", "equivalent_wavevectors": 16, "frequency_cm-1": 51, "speed_km_per_s": 3.7, "lifetime_ps": 8.0, "percent_of_heat": 2.0}, {"branch": 3, "at": "q = (1/7, 1/7, 0)", "equivalent_wavevectors": 4, "frequency_cm-1": 30, "speed_km_per_s": 4.1, "lifetime_ps": 18, "percent_of_heat": 1.8}], "heat_capacity_weighted_anharmonic_linewidth_percent_of_frequency": 1.9, "cubic_forces_at_classical_thermal_displacements_percent_of_harmonic": 18, "four_phonon_percent_of_heat_carrying_phonons_scattering": 5, "tunnelling_percent_of_conductivity": 12}, "structure": {"cell": {"a": 9.439, "c": 9.434}, "sites": [["Ca", "16e", 0.0753, 0.1745, 0.3075], ["Sb", "8d", 0.3686, 0.25, 0.125], ["Te", "4a", 0, 0, 0]], "relaxed_in": "r²SCAN+rVV10", "starting_structure": "a calculated one from the Alexandria database"}, "ground_state": {"method": "r²SCAN+rVV10", "program": "dft", "energy_above_hull_meV_per_atom": 0, "magnetic_order": "none"}, "notes_on_the_results": {"notes": ["The conductivity would be 5% higher without four-phonon scattering, and unchanged in the relaxation-time approximation.", "Our own correction for the longest sound waves, which phono3py's mesh samples poorly, gives 10% of the conductivity.", "The grains' walls are taken to scatter every phonon. The conductivity in grains includes 0.21 W/(m K) of tunnelling, which was calculated again with the walls' scattering added to the modes' widths. The values by axis within one grain include tunnelling.", "Tunnelling isn't calculated again for the mean values without four-phonon scattering and with one isotope of each element, but is held at 0.21 W/(m K).", "By the fitted force constants, the lowest optical mode at Γ is 75 cm⁻¹, moving the atoms mostly perpendicular to c, with 56% of its kinetic energy on Te, 23% on Sb and 22% on Ca; and the lowest mode of the waves that double the cell, at q = (1/2, 1/2, 0), is 51 cm⁻¹, moving the atoms mostly along c, with 40% of its kinetic energy on Sb, 33% on Te and 27% on Ca. A mode can be low because its atoms are heavy, so these shares needn't show which atom is held most loosely.", "A separate calculation of its harmonic spectrum, by frozen waves, found no imaginary mode at its own wavevectors."]}, "run_times": {"this_property": ["Drawing of randomly displaced supercells: 1 s on 4 vCPUs (Intel Xeon).", "r²SCAN+rVV10 single point, 104 runs: from 8 s (42 atoms, 4 k-points) to 59 s (70 atoms, 12 k-points) on 16 vCPUs, summing to 33 min.", "r²SCAN DFPT permittivity and Born charges with their ground state (14 atoms, 32 k-points, further k-points of its own for the field's response): 23 s on 16 vCPUs (AMD EPYC).", "phono3py and FourPhonon, phonon Boltzmann transport with three-phonon scattering and randomly sampled four-phonon processes, after a fit of force constants to given forces (14 atoms, 686 three-phonon q-points): 4.4 min on 16 vCPUs (AMD EPYC).", "Together these used 10 vCPU-hours."]}}